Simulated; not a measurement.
{"formula": "Ca2Ta2O7", "space_group": "P2_1", "property": "band gap under pressure", "method": {"name": "r²SCAN, from cells of slightly less and more volume with the shape and atoms relaxed, at 0 K", "program": "dft", "known_error": "In our tests of r²SCAN on nine mostly stiff crystals without moments, the gap's dE/d ln V was on average 1.0 eV from the measured one and its dE/dP 7 meV per GPa, though a soft crystal's error per GPa can be many times that."}, "notes": ["The slopes leave out spin–orbit coupling, which can change them.", "The remaining notes are on the crystal's structure and ground state.", "In a wide-gap oxide of Ti, V, Nb, Ta, Mo or W, the gap in r²SCAN is typically 0 to 15% below the measured edge of absorption, by our tests."], "caution": "Some of these results are doubtful; see the notes after them.", "values": {"gap_slope_with_pressure_meV_per_GPa": null, "gap_slope_with_log_volume_eV": null, "least_direct_gap_slope_with_log_volume_eV": null, "hydrostatic_bulk_modulus_GPa": 118}, "structure": {"cell": {"a": 7.678, "b": 5.482, "c": 13.49, "beta": 98.25}, "sites": [["Ca", "2a", 0.1392, 0, 0.065], ["Ca", "2a", 0.2278, 0.4384, 0.4096], ["Ca", "2a", 0.2825, 0.9236, 0.6229], ["Ca", "2a", 0.3601, 0.4316, 0.9071], ["Ta", "2a", 0.0302, 0.4347, 0.6124], ["Ta", "2a", 0.079, 0.9432, 0.8214], ["Ta", "2a", 0.414, 0.4481, 0.1771], ["Ta", "2a", 0.4739, 0.9346, 0.3864], ["O", "2a", 0.0172, 0.1272, 0.6824], ["O", "2a", 0.0486, 0.7142, 0.5171], ["O", "2a", 0.0752, 0.211, 0.9056], ["O", "2a", 0.1107, 0.6423, 0.7187], ["O", "2a", 0.1337, 0.7209, 0.9249], ["O", "2a", 0.1737, 0.351, 0.1982], ["O", "2a", 0.2234, 0.0062, 0.3932], ["O", "2a", 0.2712, 0.342, 0.5854], ["O", "2a", 0.3264, 0.017, 0.801], ["O", "2a", 0.3686, 0.7379, 0.1128], ["O", "2a", 0.4128, 0.2416, 0.0653], ["O", "2a", 0.428, 0.6215, 0.3205], ["O", "2a", 0.4608, 0.7135, 0.5185], ["O", "2a", 0.5, 0.1372, 0.2783]], "relaxed_in": "r²SCAN", "starting_structure": "a guess, made by putting other elements into another crystal's structure, and relaxing or resizing it with learned potentials"}, "ground_state": {"method": "r²SCAN", "program": "dft", "energy_above_hull_meV_per_atom": 0, "band_gap_eV": 3.93, "band_gap_with_spin_orbit_eV": 3.88, "magnetic_order": "none"}, "notes_on_the_results": {"notes": ["With 2% less and more volume (steps of 0.02 in ln V), and the shape and atoms relaxed, the pressure changes by +2.50 and −2.22 GPa, which is a bulk modulus of 118 GPa. Each 1% of volume changes a by 0.21%, b by 0.33% and c by 0.46%, and the angles too.", "The r²SCAN gap changes by −23 meV when squeezed and by +10 meV when stretched. Those make no single slope. The squeezed side alone gives a dE/d ln V of 1.15 eV and the stretched side 0.52, and neither counts as a result.", "The least direct gap changes by −22 meV when squeezed and by −1 meV when stretched. Those make no single slope. The squeezed side alone gives a dE/d ln V of 1.08 eV and the stretched side −0.06, and neither counts as a result.", "Its elastic constants didn't settle whether the structure is mechanically stable, and these results are for it with its symmetry kept."]}, "run_times": {"this_property": ["r²SCAN relaxation in a fixed cell, 7 runs (44 atoms, 80 k-points): from 49 s (1 step) to 2.5 min (7 steps) on 16 vCPUs (AMD EPYC), summing to 13 min.", "r²SCAN single point with band energies, 3 runs (44 atoms, 18 k-points, bands at 32 k-points): 29 to 33 s each on 16 vCPUs (AMD EPYC), summing to 92 s.", "Together these used 3.9 vCPU-hours."]}}